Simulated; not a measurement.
{"formula": "Ca6AgGa5", "space_group": "Cmmm", "property": "Bader charges", "method": {"name": "r²SCAN, with Bader's analysis of the density", "program": "our DFT code", "known_error": "In our tests on over 100 crystals, our DFT code's and VASP's mean charges of an element differed by 0.01 e in the median, and by about 0.3 e at most, in perchlorates, where our DFT code's match a calculation with all the electrons."}, "notes": ["Sites are numbered by element in the order of the structure's list, and are given only where an element's atoms differ by 0.05 e or more.", "A Bader charge is not an oxidation state: in a salt it's usually smaller, and in an alloy it also counts how the atoms share the space.", "Our own script averages the atoms' charges, and gives any maximum of the density on a bond between two like atoms of a non-metal or metalloid to those atoms.", "Electrons between the atoms, as in an electride, count as an atom's unless the density has a maximum there."], "structure": {"cell": {"a": 5.159, "b": 15.504, "c": 7.326}, "sites": [["Ca", "4k", 0, 0, 0.2514], ["Ca", "8n", 0, 0.3337, 0.2516], ["Ag", "2b", 0.5, 0, 0], ["Ga", "2c", 0.5, 0, 0.5], ["Ga", "4i", 0, 0.1692, 0], ["Ga", "4j", 0, 0.1675, 0.5]], "relaxed_in": "r²SCAN", "starting_structure": "a calculated one from the Alexandria database"}, "values": {"mean_charges_e": {"Ca": 1.31, "Ag": -1.24, "Ga": -1.32}, "charges_of_unlike_sites_e": {"Ga1": -1.37, "Ga2": -1.31, "Ga3": -1.31}, "mean_basin_volumes_Å3": {"Ca": 14.9, "Ag": 33.6, "Ga": 34.1}}, "ground_state": {"method": "r²SCAN", "program": "our DFT code", "energy_above_hull_meV_per_atom": 50, "magnetic_order": "none"}, "run_times": {"this_property": ["Our DFT code, r²SCAN single point with Bader charges (12 atoms, 320 k-points): 12 s on 16 vCPUs (AMD EPYC)."]}}